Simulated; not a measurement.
{"formula": "Cu3Au3Ga2", "space_group": "R32", "property": "relaxed structure and formation energy", "method": {"name": "r²SCAN", "program": "our DFT code", "known_error": "On alloys and other crystals with few anions or none in our tests, it missed measured formation enthalpies by 0.05 eV per atom and volumes by 1.5% on average. Its competing phases and elements may have used any of our builds. Put on one zero, their energies agreed within 0.13 meV per atom in nine of ten, but about one magnetic run in fifty ended in another state."}, "notes": ["The values with spin–orbit coupling rest on a further run, with no atom moved. All the others leave it out. In our tests on six compounds, our DFT code and VASP differed by 0.01 eV per atom on average in the coupling's effect on the formation energy.", "The hull is built from a list of measured and predicted phases of these elements, in the same method. Most of those were relaxed by a learned potential and then loosely by DFT, which in a few left the potential's cell as it was.", "In our tests the cohesive energies of 22 transition metals missed by 0.4 eV per atom on average, and a compound carries its elements' errors in proportion.", "The states at the Fermi level are averaged over about 0.1 eV.", "The formation energy is relative to fcc Cu, fcc Au and α-Ga.", "Our list of phases has no other structure of this formula, so none was compared."], "values": {"formation_energy_eV_per_atom": -0.045, "energy_above_hull_meV_per_atom": 85, "cohesive_energy_eV_per_atom": 3.5, "band_gap_eV": 0.0, "states_at_fermi_level_per_eV_per_atom": 0.25, "unenhanced_sommerfeld_coefficient_mJ_per_K2_per_mol_of_atoms": 0.59, "density_g_per_cm3": 12.76, "volume_Å3_per_atom": 14.98, "magnetic_order": "none", "formation_energy_with_spin_orbit_eV_per_atom": -0.057, "band_gap_with_spin_orbit_eV": 0.0, "states_at_fermi_level_with_spin_orbit_per_eV_per_atom": 0.25, "dimensions_of_bonding": 3, "is_polar": false, "nearest_neighbours_Å": {"Cu–Au": 2.47, "Cu–Ga": 2.68}, "neighbours": {"Cu": "6 Au (2 at 2.47, 2 at 2.95 and 2 at 3.17 Å), 4 Cu (2 at 2.67 and 2 at 3.19 Å) and 4 Ga (2 at 2.68 and 2 at 2.85 Å)", "Au": "6 Cu (2 at 2.47, 2 at 2.95 and 2 at 3.17 Å), 4 Ga (2 at 2.72 and 2 at 2.78 Å) and 4 Au (2 at 3.02 and 2 at 3.06 Å)", "Ga": "6 Cu (3 at 2.68 and 3 at 2.85 Å) and 6 Au (3 at 2.72 and 3 at 2.78 Å) [distorted icosahedron]"}, "lowest_mixture_of_other_formulas": [{"formula": "Cu3Au", "space_group": "Pm-3m", "share_of_atoms": 0.5, "formation_energy_eV_per_atom": -0.041, "structure_is_from": "the Materials Project"}, {"formula": "AuGa", "space_group": "Pnma", "share_of_atoms": 0.5, "formation_energy_eV_per_atom": -0.219, "structure_is_from": "the Materials Project"}], "energy_above_that_mixture_meV_per_atom": 85}, "structure": {"cell": {"a": 6.9, "c": 8.722}, "sites": [["Cu", "9d", 0.2234, 0, 0], ["Au", "9e", 0.7471, 0, 0.5], ["Ga", "6c", 0, 0, 0.2517]], "relaxed_in": "r²SCAN", "before_relaxation": {"source": "a calculated one from the Alexandria database", "space_group": "R32", "cell": {"a": 7.015, "c": 8.751}, "sites": [["Cu", "9d", 0.2473, 0, 0], ["Au", "9e", 0.7434, 0, 0.5], ["Ga", "6c", 0, 0, 0.2439]]}}, "notes_on_the_results": {"notes": ["DFT reaches this structure both by itself and after a learned potential has taken the relaxation's first steps. No distortion of lower symmetry was looked for, except any that an order of spins or orbitals brings, so the crystal may be unstable against one.", "No lower state came from starting with parallel spins."]}, "run_times": {"relaxation_and_ground_state": ["The learned potential PET-MAD, first guess at the structure, which DFT may not use (8 atoms): 14 s on 4 vCPUs (AMD EPYC).", "Our DFT code, r²SCAN single point, 6 runs (8 atoms): from 13 s (250 k-points, light settings) to 32 s (686 k-points) on 4 vCPUs (Intel Xeon), summing to 2.0 min.", "Our DFT code, r²SCAN relaxation (8 atoms, 500 k-points, 7 steps): 11 s on 16 vCPUs (AMD EPYC).", "Our DFT code, r²SCAN relaxation (8 atoms, 112 k-points, 7 steps): 20 s on 4 vCPUs (Intel Xeon).", "Our DFT code, r²SCAN single point with band energies (8 atoms, 500 k-points, bands at 213 k-points): 14 s on 16 vCPUs (AMD EPYC).", "Our DFT code, r²SCAN single point with density of states (8 atoms, 175 k-points, 1,400-point k-mesh for the density of states): 38 s on 4 vCPUs (Intel Xeon).", "Our DFT code, r²SCAN+SOC single point with density of states (8 atoms, 175 k-points, 1,400-point k-mesh for the density of states): 49 s on 16 vCPUs (Intel Xeon).", "Together these used 33 vCPU-minutes."]}}